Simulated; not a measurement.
{"formula": "BaSeO3", "space_group": "P2_1/m", "property": "Seebeck coefficient against doping and temperature", "of": {"carriers": "electrons"}, "method": {"name": "Boltzmann equation at a constant relaxation time, on HSE06's bands with spin–orbit coupling, as our own script fitted them to its levels and r²SCAN's", "program": "The DFT code and BoltzTraP2 26.3.1"}, "notes": ["BoltzTraP2 interpolated the bands from 257 k-points that symmetry leaves distinct, and misses further points near the edges by about 1 meV.", "Each mass is that of one parabolic band with as many electrons and the same conductivity or Seebeck coefficient.", "The values without an axis are for grains of all orientations side by side. In so low a symmetry the axes are the conductivity's principal ones, which are found anew at each doping and temperature.", "While one sign of carrier conducts, the coefficient depends on how the relaxation time changes with energy, and not on its length. The second set of values has scattering in proportion to the density of states, which in doped crystals missed measurements by more, nearly always falling short, and sometimes had the wrong sign.", "Doping only moves the Fermi level in the static crystal's bands, which is crude at 10²¹ per cm³. Phonon drag and polarons are left out, and whether the crystal can be so doped or so heated isn't calculated.", "The remaining notes are on the crystal's structure and ground state.", "The gap in r²SCAN is typically 20 to 30% too narrow, by our tests."], "caution": "Some of these results are doubtful; see the notes after them.", "values": {"net_doping_per_cm3": [1e+18, 1e+19, 1e+20, 1e+21], "seebeck_coefficient_microvolt_per_K": {"300 K": [-586, -389, -204, -78], "600 K": [-695, -497, -303, -132], "900 K": [-750, -552, -356, -170]}, "seebeck_coefficient_with_scattering_by_density_of_states_microvolt_per_K": {"300 K": [-511, -315, -131, -33], "600 K": [-620, -422, -230, -88], "900 K": [-690, -492, -297, -132]}, "seebeck_coefficient_by_axis_microvolt_per_K": {"best conducting": {"300 K": [-589, -392, -208, -81], "600 K": [-695, -497, -303, -127], "900 K": [-742, -544, -346, -156]}, "second": {"300 K": [-585, -388, -202, -79], "600 K": [-701, -503, -310, -147], "900 K": [-770, -572, -376, -196]}, "third": {"300 K": [-581, -384, -200, -71], "600 K": [-686, -488, -293, -118], "900 K": [-734, -536, -339, -150]}}, "conductivity_over_relaxation_time_1e18_per_ohm_m_s": {"300 K": [0.021, 0.21, 2.0, 14], "600 K": [0.016, 0.16, 1.5, 13], "900 K": [0.013, 0.13, 1.3, 11]}, "conductivity_over_relaxation_time_by_axis_1e18_per_ohm_m_s": {"best conducting": {"300 K": [0.028, 0.28, 2.7, 20], "600 K": [0.022, 0.22, 2.1, 18], "900 K": [0.018, 0.18, 1.7, 15]}, "second": {"300 K": [0.021, 0.21, 2.0, 13], "600 K": [0.016, 0.16, 1.5, 13], "900 K": [0.014, 0.14, 1.4, 13]}, "third": {"300 K": [0.014, 0.14, 1.3, 8.5], "600 K": [0.0098, 0.098, 0.95, 7.3], "900 K": [0.0077, 0.077, 0.75, 6.3]}}, "fermi_level_above_the_conduction_band_bottom_eV": {"300 K": [-0.11, -0.05, 0.02, 0.13], "600 K": [-0.29, -0.17, -0.05, 0.11], "900 K": [-0.49, -0.31, -0.13, 0.08]}, "conductivity_mass_in_electron_masses": {"300 K": [1.3, 1.3, 1.4, 2.0], "600 K": [1.8, 1.8, 1.8, 2.2], "900 K": [2.1, 2.1, 2.2, 2.5]}, "seebeck_mass_in_electron_masses": {"300 K": [2.0, 2.1, 2.1, 2.7], "600 K": [2.4, 2.4, 2.4, 2.6], "900 K": [2.4, 2.4, 2.4, 2.5]}, "highest_power_factor_over_relaxation_time_1e10_W_per_m_K2_s": {"300 K": 9.7, "600 K": 23, "900 K": 33}, "doping_at_that_power_factor_per_cm3": {"300 K": 4e+20, "600 K": 7e+20, "900 K": 1e+21}, "seebeck_coefficient_at_that_power_factor_microvolt_per_K": {"300 K": -121, "600 K": -158, "900 K": -170}, "gap_of_these_bands_eV": 5.28}, "structure": {"cell": {"a": 4.71, "b": 5.658, "c": 6.866, "beta": 107.11}, "sites": [["Ba", "2e", 0.1566, 0.25, 0.292], ["Se", "2e", 0.4322, 0.25, 0.838], ["O", "2e", 0.8069, 0.25, 0.8808], ["O", "4f", 0.3236, 0.017, 0.6768]], "relaxed_in": "r²SCAN", "starting_structure": "a calculated one from the Materials Project"}, "ground_state": {"method": "r²SCAN", "program": "dft", "energy_above_hull_meV_per_atom": 0, "magnetic_order": "none"}, "notes_on_the_results": {"notes": ["The bands are r²SCAN's, corrected by a fit to HSE06's own levels at 53 k-points. Near the edges the fit misses a point that is left out of it by about 1 meV, on average.", "The bands have a gap of 5.28 eV, against a gap of 4.36 eV in r²SCAN with spin–orbit coupling.", "Within 0.3 eV of their bottom, the conduction bands have minima at a point near k = (0.5, 0.29, −0.5) (2 valleys). Here k is in the reciprocal axes of the conventional cell. Valleys with a barrier of under 15 meV between them count as one.", "The highest power factor is sought among the dopings of 10¹⁷ to 10²¹ per cm³ that give the coefficient the carriers' own sign, and leave the Fermi level within 0.5 eV of the gap. At 900 K it is still rising at one of those limits."], "on_the_method": {"known_error": "In our only tests with gaps over 1 eV in r²SCAN, on three oxides and TiCoSb, whose gaps reach 2.2 eV, it fell short of all 14 measured coefficients, typically by a third."}}, "run_times": {"this_property": ["r²SCAN+SOC single point with band energies, 5 runs (10 atoms, 60 k-points): from 12 s (bands at 11 k-points) to 30 s (bands at 97 k-points) on 16 vCPUs (AMD EPYC), summing to 1.7 min.", "Gaussian-process model of a hybrid's correction to the bands, 3 runs: 2 s each on 4 vCPUs (AMD EPYC), summing to 6 s.", "HSE06+SOC single point with band energies, 2 runs (10 atoms, 24 k-points, light settings): 1.9 min (bands at 19 k-points) and 2.1 min (bands at 23 k-points) on 16 vCPUs (AMD EPYC).", "BoltzTraP2, band interpolation and Boltzmann transport (10 atoms, 8 bands, 257 irreducible k-points): 5 s on 4 vCPUs (AMD EPYC).", "BoltzTraP2, band interpolation and search for valleys (10 atoms, 8 bands, 257 irreducible k-points): 3 s on 4 vCPUs (AMD EPYC).", "Together these used 93 vCPU-minutes."]}}